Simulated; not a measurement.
{"series": "cyclo[CH2CH2CH2CHCH2CH2CHCH]*, on the clean faces of conductors", "what_changes": "the face", "about": "These values are gathered from the members' own records, and the series may have further members that aren't given here. A pair of members is compared in the methods that have both. The methods disagree on it if two put it in opposite orders, each by more than any stated margin, and it's otherwise too close to tell if one is within that margin. Signs are counted likewise. A percentage is null where the mean size is within the margin. Agreement between methods doesn't show that they're right.", "quantities": [{"quantity": "the energy of 8 CH4(g) → cyclo[CH2CH2CH2CHCH2CH2CHCH]* + 9.5 H2(g), in eV", "methods_and_checks": ["Plane-wave PAW DFT. rev-vdW-DF2 made the structures and vibrations, from starts that learned potentials proposed, and r²SCAN+rVV10, optB88-vdW and RPBE are single points on those structures. optB88-vdW is close kin to rev-vdW-DF2, so their agreement shows little, and RPBE has no dispersion, so it binds large fragments too weakly. A star marks what is adsorbed. Each fragment is alone in its cell on a clean face, where a film that grows is crowded and rough. Energies are electronic, with no zero-point energy unless they say so. Against 9 binding energies of H, O and small molecules on Ru, Rh and Ir, derived from measurements, the mean absolute error was 0.33 eV (29% of the mean size) in rev-vdW-DF2, 0.49 (43%) in r²SCAN+rVV10, 0.33 (29%) in optB88-vdW and 0.29 (25%) in RPBE. In rev-vdW-DF2, all of them were too strong. RPBE's error is mostly that of NH₃ and two alkanes, which it binds too weakly or not at all. In rev-vdW-DF2, 7 differences between them of over 0.2 eV (0.61 on average) were 25% off, and 100% had the right sign. So rev-vdW-DF2 missed our pass mark (0.2 eV and 25%, with differences under 50% off and 85% right in sign). Trends between faces are barely tested. No measured case had a halogen, a precursor or a large ligand, or was on Mo or a compound."], "members": [{"member": "Cu(111)", "rev-vdW-DF2": 7.39, "r²SCAN+rVV10": 8.01, "optB88-vdW": 7.24, "RPBE": 10.07}, {"member": "Ir(100)", "rev-vdW-DF2": 5.26, "r²SCAN+rVV10": 5.77, "optB88-vdW": 5.29, "RPBE": 8.42}, {"member": "Ir(111)", "rev-vdW-DF2": 5.66, "r²SCAN+rVV10": 6.16, "optB88-vdW": 5.71, "RPBE": 8.97}, {"member": "Ir(211)", "rev-vdW-DF2": 4.9, "r²SCAN+rVV10": 5.34, "optB88-vdW": 4.94, "RPBE": 7.85}, {"member": "IrAl(110)", "rev-vdW-DF2": 6.29, "r²SCAN+rVV10": 6.97, "optB88-vdW": 6.35, "RPBE": 9.13}, {"member": "IrSi(011)", "rev-vdW-DF2": 5.55, "r²SCAN+rVV10": 6.09, "optB88-vdW": 5.57, "RPBE": 8.41}, {"member": "PtSi(011)", "rev-vdW-DF2": 5.4, "r²SCAN+rVV10": 5.92, "optB88-vdW": 5.38, "RPBE": 8.1}, {"member": "Ru(0001)", "rev-vdW-DF2": 5.53, "r²SCAN+rVV10": 6.02, "optB88-vdW": 5.72, "RPBE": 8.88}, {"member": "η₂-CuAl(001)", "rev-vdW-DF2": 6.14, "r²SCAN+rVV10": 7.12, "optB88-vdW": 5.92, "RPBE": 8.75}, {"member": "θ-CuAl₂(001)", "rev-vdW-DF2": 6.27, "r²SCAN+rVV10": 7.15, "optB88-vdW": 6.13, "RPBE": 8.75}, {"member": "θ-CuAl₂(101)", "rev-vdW-DF2": 6.65, "r²SCAN+rVV10": 7.41, "optB88-vdW": 6.52, "RPBE": 8.84}], "agreement": {"margin": 0.05, "all methods but RPBE": {"on_each_member's_sign": {"agree": 11, "disagree": 0}, "on_each_pair's_order": {"agree": 50, "disagree": 3, "too_close_to_tell": 2}}, "all methods": {"on_each_member's_sign": {"agree": 11, "disagree": 0}, "on_each_pair's_order": {"agree": 41, "disagree": 10, "too_close_to_tell": 4}}, "r²SCAN+rVV10 against rev-vdW-DF2": {"on_each_member's_sign": {"agree": 11, "disagree": 0}, "on_each_pair's_order": {"agree": 51, "disagree": 1, "too_close_to_tell": 3}, "mean_difference": 0.629, "mean_absolute_difference_as_percent_of_the_mean_size": 10.6, "mean_absolute_difference_in_changes_between_members_as_percent_of_their_mean_size": 24.1}, "optB88-vdW against rev-vdW-DF2": {"on_each_member's_sign": {"agree": 11, "disagree": 0}, "on_each_pair's_order": {"agree": 52, "disagree": 0, "too_close_to_tell": 3}, "mean_difference": -0.0245, "mean_absolute_difference_as_percent_of_the_mean_size": 1.6, "mean_absolute_difference_in_changes_between_members_as_percent_of_their_mean_size": 16.9}, "RPBE against rev-vdW-DF2": {"on_each_member's_sign": {"agree": 11, "disagree": 0}, "on_each_pair's_order": {"agree": 43, "disagree": 7, "too_close_to_tell": 5}, "mean_difference": 2.83, "mean_absolute_difference_as_percent_of_the_mean_size": 47.9, "mean_absolute_difference_in_changes_between_members_as_percent_of_their_mean_size": 50.4}}}]}